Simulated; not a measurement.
{"formula": "Sc6MnSn2", "space_group": "P-62m", "property": "Bader charges", "method": {"name": "r²SCAN, with Bader's analysis of the density", "program": "our DFT code", "known_error": "In our tests on over 100 crystals, our DFT code's and VASP's mean charges of an element differed by 0.01 e in the median, and by about 0.3 e at most, in perchlorates, where our DFT code's match a calculation with all the electrons."}, "notes": ["Sites are numbered by element in the order of the structure's list, and are given only where an element's atoms differ by 0.05 e or more.", "A Bader charge is not an oxidation state: in a salt it's usually smaller, and in an alloy it also counts how the atoms share the space.", "Our own script averages the atoms' charges, and gives any maximum of the density on a bond between two like atoms of a non-metal or metalloid to those atoms.", "Electrons between the atoms, as in an electride, count as an atom's unless the density has a maximum there.", "The values leave out spin–orbit coupling.", "The remaining notes are on the crystal's structure and ground state.", "r²SCAN can give a metal moments that are too large, or that the real one lacks, and can choose the wrong order."], "structure": {"cell": {"a": 7.732, "c": 3.997}, "sites": [["Sc", "3f", 0.4013, 0, 0], ["Sc", "3g", 0.757, 0, 0.5], ["Mn", "1a", 0, 0, 0], ["Sn", "2d", "1/3", "2/3", 0.5]], "relaxed_in": "r²SCAN", "starting_structure": "a calculated one from the Alexandria database"}, "values": {"mean_charges_e": {"Sc": 1.29, "Mn": -3.11, "Sn": -2.33}, "charges_of_unlike_sites_e": {"Sc1": 1.36, "Sc2": 1.22}, "mean_basin_volumes_Å3": {"Sc": 14.4, "Mn": 38.9, "Sn": 40.9}}, "ground_state": {"method": "r²SCAN", "program": "our DFT code", "energy_above_hull_meV_per_atom": 16, "magnetic_order": "ferrimagnetic"}, "run_times": {"this_property": ["Our DFT code, r²SCAN single point with Bader charges (9 atoms, 637 k-points, spin-polarised): 47 s on 16 vCPUs (AMD EPYC)."]}}